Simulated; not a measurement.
{"material": "amorphous SiO₂/largely crystalline HfO₂ with an oxide layer of 50% Ca and 50% Sr", "family": "dipole layers between amorphous silica and largely crystalline hafnia", "design": {"dopant": "Sr", "codopant": "Ca", "share": 50}, "added_cations_1e14_per_cm2": {"Ca": 3.63, "Sr": 3.63}, "method": "Learned potentials made this structure. NEP89 quenched the two films, and PET-MAD relaxed them, and then, with every mass set to 25 u, melted the middle of the stack at 5000 K, held it at 3200 K for 4.5 ps, cooled it to 1400 K in 9 ps and then to 100 K, and relaxed it. r²SCAN at 500 eV (PAW, Γ point, dipole correction) then relaxed it for up to 12 steps, towards 0.12 eV/Å. Atoms tagged 0 stayed where the potentials put them, and those tagged 2 moved as one body. The undoped stacks' and crystalline oxides' values were calculated beforehand in the DFT code, with the same PAW files. A threshold shift is the vacuum step of a blank, which is the same stack with a layer of HfO₂, less this stack's.", "check_against_measurements": "This method missed its check: for six elements, differences between mean shifts were 0.32 V off, where 0.25 was allowed and predicting no change gives 0.44. That supports a large change's direction, and not its size. The other quantities are unchecked. No measured shift was compared for Ca. Measured with Sr alone, in other stacks: the most negative of five caps of unknown dose (Kirsch et al., Applied Physics Letters, 2008), whose shifts were 0.25 to 0.6 V in size (Sivasubramani et al., VLSI Symposium 2007).", "limits": "There is no silicon channel, gate metal or fixed charge, and the layer was put at the interface by hand. The potentials have no explicit long-range electrostatics. PET-MAD's energies favour large dipoles more than r²SCAN's do, so it probably exaggerates differences between layers. The slab's free faces can set its gap. The melt's height is fixed by an assumed volume for each oxide, which the added thickness mostly repeats.", "note": "This is one small glass. Its step scatters from glass to glass by 0.6 to 1.2 V, depending on the layer, so only the mean of many is a prediction. A state's shares are as the DFT code divides it among the atoms, and another division would give other shares.", "zero_of_the_shifts": "The blank only adds HfO₂ to HfO₂, which should shift nothing, yet its vacuum step lies 0.26 ± 0.05 V from that of the stack with no layer, for an unknown cause. So the zero of these shifts is unsure by about that much, and those from the blank were mostly more negative than the measured ones.", "threshold_shift_of_all_cells_V": {"mean": -1.178, "standard_error": 0.075, "cells": 127, "mean_from_the_stack_with_no_layer": -0.917}, "r2SCAN": {"vacuum_step_hafnia_less_silica_eV": -0.725, "slab_gap_eV": 4.426, "highest_filled_state_shares": {"O": 0.95, "Si": 0.0, "Hf": 0.05, "Ca": 0.0, "Sr": 0.0}, "lowest_empty_state_shares": {"O": 0.64, "Si": 0.1, "Hf": 0.11, "Ca": 0.08, "Sr": 0.07}, "threshold_shift_V": -0.82, "largest_force_left_eV_per_angstrom": 0.08, "dopants": {"Ca": {"effective_coordination_number": 4.91, "oxygen_bond_angstrom": 2.338, "share_of_its_oxygens_on_Si": 0.81, "share_of_its_oxygens_on_Hf": 0.38}, "Sr": {"effective_coordination_number": 5.08, "oxygen_bond_angstrom": 2.503, "share_of_its_oxygens_on_Si": 0.68, "share_of_its_oxygens_on_Hf": 0.53}}, "Si_O_Si_bridges": 37, "oxygens_on_one_Si": 23, "O_O_bonds": 0}, "structure_from_the_learned_potentials": {"cell_angstrom": [10.5, 10.5, 29.0], "elements": "O Si Si Si O O O Si O O O O O O O Si O O Si Si O O Si O O Si O O Si O Si O Si O Si O O O Si O O O O O Si Si O O O Si O O O O Si O O Si O O O O O Si O Si O Si Si Si O O O O O Hf O Hf O O Hf Hf Hf Hf Hf O O O Hf O O O O Hf O Hf O O O O O O O O O O O O O Hf O Hf Hf O Hf Hf O O O O Hf Hf O O O Hf O O Hf O Hf Hf Hf O O O Hf O O O O Hf O O Ca O Ca O O O O Ca O Sr Sr Ca O Sr O Sr", "tags": "1110101001101010110001001000111010000111111011110110101010000101001110101111211111112121212222212212122212221221222111112111222111222211221221211111111111111111", "positions_angstrom": [[3.787, 6.773, 14.665], [5.597, 9.692, 10.008], [2.911, 8.113, 10.0], [6.634, 8.382, 7.528], [3.299, 7.13, 11.326], [3.826, 2.789, 8.843], [0.878, 2.669, 11.936], [9.465, 2.589, 8.295], [0.504, 2.255, 7.832], [5.318, 0.44, 16.113], [2.17, 7.255, 8.862], [0.215, 10.23, 7.789], [6.125, 9.34, 11.46], [9.564, 5.928, 6.108], [5.316, 0.776, 9.84], [0.152, 10.073, 6.154], [8.947, 5.13, 14.076], [5.609, 3.205, 10.75], [8.408, 1.641, 5.859], [4.251, 2.934, 7.303], [5.741, 6.997, 7.53], [2.523, 9.18, 14.271], [5.97, 5.375, 7.451], [7.142, 5.053, 6.387], [6.278, 5.71, 11.366], [5.689, 0.572, 6.121], [8.088, 7.968, 6.984], [10.138, 7.206, 8.419], [0.05, 1.665, 10.937], [3.974, 5.135, 10.013], [5.565, 4.777, 10.298], [8.391, 1.663, 7.494], [2.723, 5.597, 10.965], [6.766, 9.087, 8.97], [2.854, 0.858, 6.166], [1.548, 0.157, 5.494], [4.211, 0.313, 5.451], [1.166, 0.943, 10.002], [0.602, 7.307, 9.772], [9.234, 9.465, 13.766], [3.346, 1.998, 11.257], [9.784, 0.581, 11.819], [1.148, 5.799, 10.533], [4.683, 4.481, 7.004], [6.76, 10.378, 15.616], [2.398, 7.628, 14.66], [6.855, 8.885, 14.991], [9.481, 2.448, 9.939], [3.076, 2.492, 6.242], [4.528, 2.145, 10.164], [9.863, 7.619, 10.875], [6.43, 4.784, 8.886], [6.411, 3.956, 14.702], [9.149, 4.119, 7.899], [8.298, 8.288, 14.359], [2.651, 0.53, 7.777], [4.185, 8.98, 9.627], [9.586, 7.378, 6.885], [9.504, 0.503, 5.46], [8.792, 3.213, 5.46], [6.974, 1.133, 5.27], [2.768, 4.509, 12.211], [6.045, 9.573, 6.615], [1.336, 1.437, 18.842], [5.433, 1.809, 7.157], [8.686, 4.574, 6.405], [7.87, 0.225, 16.77], [7.885, 4.523, 15.162], [2.483, 2.857, 12.336], [1.196, 0.878, 8.411], [7.502, 5.523, 16.378], [10.424, 8.464, 5.988], [2.506, 0.391, 19.087], [8.663, 3.134, 15.635], [8.319, 2.572, 20.088], [0.048, 6.111, 15.078], [10.123, 1.275, 21.915], [3.751, 3.663, 18.304], [6.913, 2.57, 17.88], [9.84, 2.865, 18.071], [6.611, 3.781, 19.572], [0.252, 3.145, 16.282], [10.016, 9.072, 19.63], [6.604, 8.903, 19.575], [6.623, 5.054, 23.303], [4.944, 7.778, 20.121], [4.874, 9.006, 23.668], [0.002, 0.455, 18.645], [4.874, 7.638, 22.197], [3.103, 8.057, 18.002], [3.118, 3.804, 21.717], [6.622, 6.522, 21.909], [10.126, 3.803, 21.72], [10.122, 5.053, 23.306], [3.12, 1.274, 21.912], [8.513, 1.304, 18.377], [4.87, 3.757, 23.668], [1.375, 9.003, 23.669], [7.824, 7.462, 13.058], [10.122, 6.522, 21.913], [1.888, 2.4, 17.584], [1.374, 3.756, 23.68], [1.372, 0.946, 23.73], [8.372, 0.949, 23.729], [8.222, 10.266, 19.579], [8.369, 6.201, 23.727], [6.63, 3.802, 21.72], [4.874, 0.947, 23.722], [8.303, 5.118, 19.184], [4.873, 2.388, 22.196], [6.63, 9.051, 21.714], [6.209, 2.398, 16.008], [1.372, 7.638, 22.195], [1.371, 6.199, 23.727], [8.373, 7.64, 22.195], [1.493, 6.795, 18.131], [5.171, 10.122, 19.078], [0.898, 5.441, 19.493], [10.252, 5.458, 16.995], [1.552, 7.255, 16.031], [10.122, 10.3, 23.3], [3.46, 9.196, 19.569], [1.375, 8.149, 19.967], [2.854, 5.263, 17.587], [3.124, 6.523, 21.913], [6.625, 10.303, 23.299], [10.125, 9.052, 21.713], [8.484, 7.774, 20.066], [10.057, 4.096, 19.672], [6.951, 7.843, 17.891], [1.372, 2.39, 22.204], [8.374, 2.392, 22.202], [3.122, 10.299, 23.299], [8.378, 3.757, 23.679], [1.12, 2.522, 20.038], [4.351, 3.023, 16.486], [3.121, 5.052, 23.304], [6.626, 1.274, 21.909], [9.062, 7.499, 15.546], [4.874, 6.2, 23.73], [8.376, 9.006, 23.67], [8.531, 6.614, 17.769], [3.122, 9.051, 21.712], [4.855, 2.802, 19.912], [3.378, 4.441, 14.796], [0.462, 1.483, 15.368], [0.781, 9.082, 12.629], [1.149, 4.404, 15.015], [5.372, 4.857, 18.444], [1.215, 7.026, 13.625], [10.156, 7.877, 18.033], [8.366, 9.21, 11.452], [2.93, 2.457, 13.803], [2.852, 0.746, 15.61], [8.719, 5.631, 11.654], [9.238, 1.229, 14.036], [1.498, 8.762, 10.509], [5.394, 7.479, 12.812], [7.05, 1.084, 14.538], [4.952, 6.786, 17.074]]}, "structure_after_r2SCAN": {"cell_angstrom": [10.5, 10.5, 29.0], "elements": "O Si Si Si O O O Si O O O O O O O Si O O Si Si O O Si O O Si O O Si O Si O Si O Si O O O Si O O O O O Si Si O O O Si O O O O Si O O Si O O O O O Si O Si O Si Si Si O O O O O Hf O Hf O O Hf Hf Hf Hf Hf O O O Hf O O O O Hf O Hf O O O O O O O O O O O O O Hf O Hf Hf O Hf Hf O O O O Hf Hf O O O Hf O O Hf O Hf Hf Hf O O O Hf O O O O Hf O O Ca O Ca O O O O Ca O Sr Sr Ca O Sr O Sr", "tags": "1110101001101010110001001000111010000111111011110110101010000101001110101111211111112121212222212212122212221221222111112111222111222211221221211111111111111111", "positions_angstrom": [[3.709, 6.621, 14.629], [5.576, 9.662, 10.011], [2.904, 8.079, 9.997], [6.634, 8.382, 7.528], [3.293, 7.081, 11.314], [3.826, 2.789, 8.843], [0.854, 2.624, 11.908], [9.465, 2.589, 8.295], [0.504, 2.255, 7.832], [5.206, 0.239, 16.025], [2.163, 7.246, 8.845], [0.215, 10.23, 7.789], [6.089, 9.291, 11.46], [9.564, 5.928, 6.108], [5.296, 0.743, 9.828], [0.152, 10.073, 6.154], [8.82, 4.97, 13.988], [5.603, 3.175, 10.736], [8.408, 1.641, 5.859], [4.251, 2.934, 7.303], [5.741, 6.997, 7.53], [2.454, 9.019, 14.233], [5.97, 5.375, 7.451], [7.142, 5.053, 6.387], [6.239, 5.682, 11.359], [5.689, 0.572, 6.121], [8.088, 7.968, 6.984], [10.138, 7.206, 8.419], [0.02, 1.616, 10.928], [3.961, 5.103, 9.987], [5.543, 4.748, 10.288], [8.391, 1.663, 7.494], [2.713, 5.55, 10.949], [6.766, 9.087, 8.97], [2.854, 0.858, 6.166], [1.548, 0.157, 5.494], [4.211, 0.313, 5.451], [1.143, 0.906, 9.995], [0.609, 7.277, 9.766], [9.165, 9.358, 13.732], [3.33, 1.954, 11.229], [9.744, 0.521, 11.786], [1.151, 5.762, 10.498], [4.683, 4.481, 7.004], [6.647, 10.21, 15.501], [2.313, 7.463, 14.608], [6.769, 8.709, 14.897], [9.467, 2.428, 9.932], [3.076, 2.492, 6.242], [4.52, 2.118, 10.155], [9.869, 7.571, 10.871], [6.43, 4.784, 8.886], [6.288, 3.782, 14.649], [9.149, 4.119, 7.899], [8.245, 8.156, 14.291], [2.651, 0.53, 7.777], [4.182, 8.935, 9.604], [9.586, 7.378, 6.885], [9.504, 0.503, 5.46], [8.792, 3.213, 5.46], [6.974, 1.133, 5.27], [2.751, 4.448, 12.179], [6.045, 9.573, 6.615], [1.244, 1.222, 18.749], [5.433, 1.809, 7.157], [8.686, 4.574, 6.405], [7.769, 0.088, 16.638], [7.769, 4.354, 15.08], [2.454, 2.802, 12.306], [1.196, 0.878, 8.411], [7.403, 5.354, 16.3], [10.424, 8.464, 5.988], [2.412, 0.176, 19.001], [8.562, 2.971, 15.554], [8.227, 2.342, 20.003], [-0.045, 5.935, 14.973], [10.026, 1.046, 21.83], [3.649, 3.462, 18.262], [6.827, 2.37, 17.811], [9.744, 2.663, 17.982], [6.521, 3.567, 19.495], [0.158, 2.985, 16.202], [9.922, 8.858, 19.545], [6.506, 8.691, 19.494], [6.526, 4.825, 23.218], [4.853, 7.555, 20.031], [4.778, 8.777, 23.583], [-0.09, 0.242, 18.559], [4.778, 7.409, 22.112], [3.018, 7.845, 17.924], [3.022, 3.574, 21.633], [6.526, 6.293, 21.824], [10.03, 3.574, 21.636], [10.026, 4.823, 23.221], [3.024, 1.045, 21.827], [8.426, 1.101, 18.289], [4.773, 3.528, 23.583], [1.279, 8.774, 23.584], [7.806, 7.363, 12.962], [10.025, 6.293, 21.828], [1.781, 2.195, 17.497], [1.278, 3.527, 23.595], [1.275, 0.716, 23.645], [8.276, 0.72, 23.644], [8.127, 10.042, 19.462], [8.273, 5.972, 23.642], [6.533, 3.572, 21.635], [4.777, 0.718, 23.637], [8.213, 4.893, 19.106], [4.777, 2.159, 22.112], [6.534, 8.822, 21.629], [6.109, 2.211, 15.948], [1.276, 7.408, 22.11], [1.275, 5.97, 23.642], [8.277, 7.41, 22.11], [1.406, 6.591, 18.047], [5.07, 9.903, 19.006], [0.793, 5.212, 19.384], [10.147, 5.272, 16.881], [1.451, 7.072, 15.961], [10.026, 10.07, 23.216], [3.363, 8.978, 19.495], [1.283, 7.921, 19.883], [2.759, 5.048, 17.488], [3.028, 6.294, 21.828], [6.529, 10.074, 23.214], [10.028, 8.823, 21.628], [8.394, 7.553, 19.974], [9.963, 3.867, 19.6], [6.872, 7.646, 17.805], [1.276, 2.161, 22.119], [8.278, 2.163, 22.117], [3.025, 10.07, 23.214], [8.281, 3.528, 23.594], [1.026, 2.298, 19.952], [4.261, 2.818, 16.456], [3.025, 4.823, 23.219], [6.53, 1.045, 21.825], [8.989, 7.338, 15.46], [4.778, 5.97, 23.645], [8.28, 8.777, 23.586], [8.446, 6.409, 17.72], [3.026, 8.822, 21.628], [4.765, 2.588, 19.833], [3.305, 4.298, 14.826], [0.365, 1.344, 15.266], [0.714, 8.973, 12.622], [1.054, 4.241, 14.925], [5.271, 4.648, 18.385], [1.138, 6.881, 13.556], [10.068, 7.673, 17.951], [8.33, 9.134, 11.403], [2.886, 2.357, 13.765], [2.752, 0.6, 15.535], [8.681, 5.562, 11.574], [9.104, 1.103, 13.988], [1.498, 8.724, 10.52], [5.358, 7.415, 12.835], [6.906, 0.916, 14.42], [4.876, 6.592, 17.019]]}, "run_times": ["melt and quench of 2 cells with the learned potential PET-MAD, 64 runs (160 atoms): 1,929 to 5,325 s each on 4 vCPUs (AMD EPYC, Intel Xeon).", "r²SCAN relaxation, 127 runs (160 atoms): 106 to 887 s each on 16 vCPUs (AMD EPYC, Intel Xeon).", "HSE06 single point, 4 runs (160 atoms): 398 to 723 s each on 16 vCPUs (AMD EPYC, Intel Xeon)."]}